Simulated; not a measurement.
{"step": "H2O2* → 2 OH*", "face": "W(110)", "about": "Part of a network of reactions for the thermal atomic layer deposition of W on itself. The slab was cut from the crystal at rev-vdW-DF2's lattice (a = 3.172 Å), and is 6.7 Å thick, with its lowest 50% of atoms held. In rev-vdW-DF2's tests of this slab with Cl, CO and an adatom, a finer k-mesh than the energies' moved an energy of adsorption by up to 0.04 eV (2.1%), a wider cell (where the site was the same) by 0.010 eV (0.5%), and more held layers by 0.02 eV (0.8%), where the percentages are of those energies' mean size.", "method": "Plane-wave PAW DFT in our DFT code. rev-vdW-DF2 made the structures and vibrations, from starts that learned potentials proposed, and r²SCAN+rVV10, optB88-vdW and RPBE are single points on those structures. optB88-vdW is close kin to rev-vdW-DF2, so their agreement shows little, and RPBE has no dispersion, so it binds large fragments too weakly. A star marks what is adsorbed. Each fragment is alone in its cell on a clean face, where a film that grows is crowded and rough. Energies are electronic, with no zero-point energy unless they say so. The slab is W64, with its lowest 32 atoms held, in a cell of 1.14 nm² by 22.5 Å, with a dipole correction. Its k-mesh is 3×3 for structures and 3×3 for energies, which are extrapolated from a Gaussian smearing of 0.2 eV. Each energy had a search for lower electronic states. rev-vdW-DF2's also tested for a magnet, and the other methods have spin only where it found one. Wavenumbers are with the slab held still, so by the reduced mass the stretch of a bond to one of its atoms is too low, by up to about half where that atom is much the lighter. Reactants and products are each at their lowest found, and apart, from runs that aren't among those timed here. Free molecules and solids were relaxed in rev-vdW-DF2 too, in cells and meshes of their own, and each method has one cutoff for them and the slab. Atoms count as bonded within 1.22 times the sum of their covalent radii plus 0.1 Å, and hollows of different stacking aren't told apart.", "search": "The learned potential PET-MAD began 18 scans and 40 guesses with the bonds half made, and refined the lowest, which it also tried at 24 other places. Another learned potential climbed from 32 copies of the lowest tops. DFT tried 2 of the lowest paths, and a lower one may exist. Moves between sites and conformers are taken to be faster than the step. One calculator jumped between all these structures, which is the likely cause of any warning on its trajectory's energy.", "known_errors": ["Against 15 barriers of small molecules on Ru, Rh, Ir and NiAl, derived from measurements (three are those of functionals that match molecular beams, one of them RPBE), the mean absolute error was 0.41 eV (46% of the mean size) in rev-vdW-DF2, 0.50 (55%) in r²SCAN+rVV10, 0.35 (39%) in optB88-vdW and 0.16 (18%) in RPBE. On average rev-vdW-DF2 put the 7 from the gas 0.56 eV (77%) too low, the 5 splittings on the surface 0.29 eV (31%) too low and the 3 recombinations 0.28 eV (22%) too high. In rev-vdW-DF2, 29 differences between them of over 0.2 eV (0.87 on average) were 58% off, and 86% had the right sign. So rev-vdW-DF2 missed our pass mark (0.2 eV and 25%, with differences under 50% off and 85% right in sign). RPBE met it. Trends between faces are barely tested. No measured case had a halogen, a precursor or a large ligand, or was on Mo or a silicide.", "A random 162 steps were searched again on PET-MAD alone, about three times as hard and from another seed. In rev-vdW-DF2 its top was over 0.1 eV lower (about 14% of a typical barrier) in 24, and that much higher in 11. Only 10 of the lower ones were converged saddles that lead to the products, and those were at most 0.5 eV lower.", "As a test of the program alone, VASP made r²SCAN+rVV10 single points on the same structures for 1099 steps of smaller fragments without spin. Its barriers differed from our DFT code's by a mean 0.004 eV (0.6% of their mean size), and by at most 0.03."], "outcome": "On the lowest proposed path DFT found no saddle, and its start relaxed straight to the products. The top is no stationary point: DFT relaxed it with its reacting coordinates held where PET-MAD's path was highest, and with springs on any other bond within the adsorbate that was about to part. Its distances from the slab were held too, as a first relaxation slid away from that point or was otherwise unsound.", "top_above_the_free_molecule_eV": {"rev-vdW-DF2": -0.93, "r²SCAN+rVV10": -0.97, "optB88-vdW": -0.97, "RPBE": -0.42, "range": "0.55 eV, 67% of their mean size (0.04 eV without RPBE)", "signs": "agree"}, "rates": {"about": "By transition-state theory, at kT/h over the highest in free energy of the top and the two sides, with no tunnelling, diffusion or count of equivalent paths. Where two fragments meet, a constant is per site, and is to be multiplied by both coverages. The adsorbate's atoms vibrate harmonically on a rigid slab, with imaginary modes and those under 50 cm⁻¹ raised to that, which understates the entropy of what is loosely bound.", "°C": [200, 300, 400], "backward": {"rev-vdW-DF2_zero_point_change_to_the_top_eV": -0.05, "rev-vdW-DF2_prefactor_over_the_top_at_300_°C_per_s": "5.3e+14", "log10_rate_constant_per_s": {"rev-vdW-DF2": [-39.5, -30.0, -23.3], "r²SCAN+rVV10": [-45.0, -34.5, -27.1], "optB88-vdW": [-39.3, -29.8, -23.1], "RPBE": [-34.1, -25.5, -19.4], "range": [10.9, 9.0, 7.7], "range_without_RPBE": [5.7, 4.7, 4.0]}}}, "in_rev-vdW-DF2": {"apart": {"OH*": "O to 3 W"}, "along_the_path": {"top": {"eV_against_the_top_on_the_structures_mesh": 0.0, "parting_O1–O3_Å": 1.64, "bonded": "O to 1 W"}, "after": {"eV_against_the_top_on_the_structures_mesh": -4.39, "parting_O1–O3_Å": 2.63, "bonded": "O to 1 W (×2)"}}, "at_the_top": {"bonds_to_the_slab_Å": {"O1–W(s)": [2.12]}, "own_bonds_Å": {"O1–H2": 0.98, "O1–O3": 1.64, "O3–H4": 0.99}, "bader_charge_e": -0.3, "bader_charges_e": {"O1": -0.77, "H2": 0.58, "O3": -0.61, "H4": 0.5}, "work_function_eV": {"clean": 5.02, "with_it": 5.21}, "d_band_centre_of_the_bonded_atoms_when_clean_eV": 0.0, "largest_move_of_a_slab_atom_Å": 0.12, "wavenumbers_cm-1": "340i 107i 31 72 158 292 377 543 960 1143 3381 3557", "structure_Å": "O1 0.00 0.00 2.24; H2 0.25 0.89 2.58; O3 0.98 -0.87 3.22; H4 1.63 -1.15 2.53; W(s) 0.17 -0.05 0.12"}}, "notes": ["H2O2* has no energy, as it relaxed to 2 OH*.", "No barrier was sought between the gas and its adsorbed state."], "run_times": ["a search for a fragment's poses with the learned potential PET-MAD (68 atoms): 244 s on 16 vCPUs (AMD EPYC).", "a search for a step's saddles with the learned potential PET-MAD (68 atoms): 1,227 s on 16 vCPUs (AMD EPYC).", "rev-vdW-DF2 search for a saddle and its ends in our DFT code, with the learned potential PET-MAD choosing the steps, 3 runs (68 atoms): 446 to 3,264 s each on 16 vCPUs (Intel Xeon).", "rev-vdW-DF2 relaxation of a slab in our DFT code (64 atoms): 78 s on 16 vCPUs (Intel Xeon).", "rev-vdW-DF2 single point on a slab in our DFT code, with a search for lower electronic states, 3 runs (64 to 68 atoms): 35 to 484 s each on 16 vCPUs (AMD EPYC, Intel Xeon).", "r²SCAN+rVV10 single point on a slab in our DFT code, with a search for lower electronic states, 2 runs (64 to 68 atoms): 147 to 196 s each on 16 vCPUs (AMD EPYC, Intel Xeon).", "optB88-vdW single point on a slab in our DFT code, with a search for lower electronic states, 2 runs (64 to 68 atoms): 41 to 75 s each on 16 vCPUs (AMD EPYC).", "RPBE single point on a slab in our DFT code, with a search for lower electronic states, 2 runs (64 to 68 atoms): 36 to 84 s each on 16 vCPUs (AMD EPYC, Intel Xeon).", "searches for saddles and their ends with a learned potential, and not DFT (68 atoms): 20 s on one shared H100.", "rev-vdW-DF2 relaxation of a held top in our DFT code, with the learned potential PET-MAD choosing the steps (68 atoms): 140 s on 16 vCPUs (Intel Xeon).", "rev-vdW-DF2 force constants of an adsorbate by finite differences in our DFT code (68 atoms): 775 s on 16 vCPUs (Intel Xeon)."]}